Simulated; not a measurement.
{"formula": "KGaZrBr6", "space_group": "P-31c", "property": "refractive index and optical absorption", "method": {"name": "r²SCAN+rVV10 by independent particles, moved to HSE06's gap, without excitons, local fields, phonons or spin–orbit coupling", "program": "dft", "known_error": "In our tests on 54 crystals with direct gaps over 1.2 eV, it missed the refractive index measured below the gap by 3% on average, while Abbe numbers were about a quarter too high, and absorption near the edge was often only half the measured."}, "notes": ["The onsets share the error of HSE06's gap. In our tests on 31 oxides and halides of Zn, Cd, Ga, In, Ge, Sn or Sb, HSE06's gap was nearly always narrower than the measured one, by 0.55 eV on average.", "Coordinates of k are in the reciprocal axes of the conventional cell.", "The remaining notes are on the crystal's structure and ground state.", "The gap of a halide in r²SCAN+rVV10 is typically 25 to 35% too narrow, by our tests."], "caution": "Some of these results are doubtful; see the notes after them.", "structure": {"cell": {"a": 7.466, "c": 12.864}, "sites": [["K", "2b", 0, 0, 0], ["Ga", "2c", "1/3", "2/3", 0.25], ["Zr", "2d", "2/3", "1/3", 0.25], ["Br", "12i", 0.039, 0.3844, 0.632]], "relaxed_in": "r²SCAN+rVV10", "starting_structure": "a calculated one from the Alexandria database"}, "values": {"refractive_index_at_long_wavelengths": 2.04, "electronic_permittivity": 4.16, "refractive_index_at_589_nm": 2.23, "refractive_index_at_589_nm_by_polarisation": {"across c": 2.33, "along c": 2.01}, "birefringence_at_long_wavelengths": 0.168, "birefringence_at_589_nm": 0.323, "abbe_number": 4.5, "onset_of_direct_absorption_at_1_per_μm_eV": 2.91, "onset_above_band_gap_eV": 0.0, "onset_of_direct_absorption_at_10_per_μm_eV": 2.91, "direct_absorption_at_589_nm_per_μm": 0, "efficiency_of_an_ideal_solar_cell_0.5_μm_thick_by_direct_absorption_percent": 4.2}, "ground_state": {"method": "r²SCAN+rVV10", "program": "dft", "energy_above_hull_meV_per_atom": 56, "magnetic_order": "none"}, "notes_on_the_results": {"notes": ["Every transition is moved up by 0.57 eV, which makes the least direct gap 2.91 eV, as in HSE06. That is also its band gap.", "The transition across r²SCAN+rVV10's least direct gap, at a point near k = (0.37, −0.19, 0.15), is allowed: its Kane energy 2|p|²/m is 1.02 eV, as a mean over polarisations (1.5 across c and 0.00 along c). That is summed over the 2 transitions within about 0.03 eV of the lowest.", "Some polarisation reaches 1 per μm at 2.91 eV, but from 3.40 to 3.96 eV none does, and only at 3.98 eV do they all. By axis, it is first reached at 2.91 eV across c and 3.96 eV along c. In between, the strongest absorption falls back to 0.00 per μm, at 3.65 eV.", "Up to 10 eV, the mean ε₂, smoothed by 0.1 eV, has peaks of 8.5 at 3.0 eV, 3.9 at 4.8 eV, 4.2 at 5.9 eV and 5.6 at 7.4 eV.", "Sunlight (AM1.5G) offers 2.4 mA/cm² above the band gap of 2.91 eV, of which a film 500 nm thick on a mirror, with no reflection at its front, absorbs 1.8. With only the radiative loss of a perfect absorber with that gap, a film's efficiency would be 4.2%.", "A weaker band lies below the main absorption, and the onset at 1 per μm may be either's."]}, "run_times": {"this_property": ["HSE06 single point with band energies (18 atoms, 18 k-points, bands at 5 k-points): 80 s on 16 vCPUs (Intel Xeon).", "r²SCAN+rVV10 single point with independent-particle optics (18 atoms, 48 k-points, 192 bands, k·p interpolation between the k-points): 1.7 min on 4 vCPUs (Intel Xeon).", "r²SCAN+rVV10 single point with independent-particle optics (18 atoms, 48 k-points, 1 k-point for the optics, 47 empty bands): 49 s on 4 vCPUs (Intel Xeon).", "Together these used 31 vCPU-minutes."]}}